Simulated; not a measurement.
{"formula": "La4ScZn5", "space_group": "P4/mmm", "property": "magnetic ordering temperature, exchange couplings and magnons", "method": {"name": "r²SCAN linear response, with a classical Monte Carlo", "program": "The DFT code and UppASD 6.0.2"}, "notes": ["The spins are turned slightly, with all the electrons free to relax, and the energy is mapped on E = −Σ J e·e over pairs of unit vectors, so a positive J favours parallel spins.", "The response is on a k-mesh of 400 points, with 112 empty bands and a smearing of 0.1 eV.", "The model leaves out anisotropy, which can hold a collinear order against a small gain.", "The Curie–Weiss temperature is much rougher than an ordering temperature, and can have the wrong sign where couplings compete.", "A coupling's neighbours are the number of such pairs that an atom of its first site has, on average.", "An element's sites are numbered as they come in the structure."], "caution": "Some of these results are doubtful; see the notes after them.", "values": {"curie_temperature_K": null, "mean_field_temperature_K": null, "curie_weiss_temperature_K": 46, "model_keeps_the_order": false, "magnon_bandwidth_meV": null, "mean_spins_within_spheres_μB": {"La1": 0.13, "La2": 0.09, "Sc": 0.1}, "chief_couplings": [{"pair": "La1–Sc", "distance_Å": 3.48, "neighbours": 1, "spins": "parallel", "J_meV": 2.12}, {"pair": "La1–La1", "distance_Å": 3.64, "neighbours": 4, "spins": "parallel", "J_meV": 3.97}, {"pair": "La1–La1", "distance_Å": 5.15, "neighbours": 4, "spins": "parallel", "J_meV": -1.06}, {"pair": "La1–La1", "distance_Å": 7.28, "neighbours": 4, "spins": "parallel", "J_meV": 0.42}, {"pair": "La2–La2", "distance_Å": 3.64, "neighbours": 4, "spins": "parallel", "J_meV": 0.79}, {"pair": "Sc–Sc", "distance_Å": 3.64, "neighbours": 4, "spins": "parallel", "J_meV": 0.15}, {"pair": "La1–La2", "distance_Å": 3.89, "neighbours": 0.5, "spins": "opposed", "J_meV": 0.88}, {"pair": "La1–La2", "distance_Å": 6.45, "neighbours": 2, "spins": "opposed", "J_meV": -0.25}, {"pair": "La1–La2", "distance_Å": 9.33, "neighbours": 2, "spins": "opposed", "J_meV": -0.07}]}, "structure": {"cell": {"a": 3.64, "c": 18.639}, "sites": [["La", "2g", 0, 0, 0.187], ["La", "2g", 0, 0, 0.3957], ["Sc", "1a", 0, 0, 0], ["Zn", "1d", 0.5, 0.5, 0.5], ["Zn", "2h", 0.5, 0.5, 0.0752], ["Zn", "2h", 0.5, 0.5, 0.2927]], "relaxed_in": "r²SCAN", "starting_structure": "a calculated one from the Alexandria database"}, "ground_state": {"method": "r²SCAN", "program": "dft", "energy_above_hull_meV_per_atom": 28, "magnetic_order": "ferromagnetic", "kind_of_order_is_decided_in_this_method": false}, "notes_on_the_results": {"notes": ["No d or f shell in it has a moment of over 0.25 μB, so the model takes the atoms with the largest moments for its spins. Such moments needn't act as rigid spins, so its temperatures may be far off.", "In this calculation it is a metal.", "All of one atom's couplings add up to: La1 +16.7, La2 +4.46, Sc +4.04 meV. In such a sum each counts as positive where it favours this order. The model fades them out between 7 and 14 Å, and each sum is of the faded ones, though the chief couplings are given whole. In the model, parallel spins lie 0.16 meV per spin above this order, with the structure held.", "Cooled in UppASD, the model ends in another collinear order, 0.08 meV per spin below this order. That gain is 1.5% of the cooled state's energy. In that state the La1–La2 pairs at 9.33 Å that are opposed in this order have a mean cosine of +1.00, and the La1–La2 pairs at 10.65 Å that are opposed in this order have a mean cosine of +1.00.", "In a classical Monte Carlo (UppASD) the cooled state orders at 32 K, against 58 K in mean field. Since that state isn't the collinear order that was calculated, neither of its temperatures is given as a value. Moments this small change their size as they turn, which the model leaves out, so the temperatures may be wrong by a factor of two or more. In a ferrimagnet the Curie–Weiss temperature describes only the susceptibility far above the transition, and says little about the transition itself.", "The remaining notes are on the crystal's structure and ground state.", "The magnetic order is undecided, since the lowest states are too close to rank with confidence. DFT often gives a metal weak moments that the real one lacks, so this one's may not be real."]}, "run_times": {"this_property": ["r²SCAN single point (10 atoms, 64 k-points, spin-polarised, light settings): 24 s on 4 vCPUs (AMD EPYC).", "r²SCAN single point with exchange couplings (10 atoms, 400 k-points, spin-polarised): 15 min on 16 vCPUs (AMD EPYC).", "UppASD, classical Heisenberg Monte Carlo temperature scan with the model's ground state (4 spins and 389 couplings per cell, supercells of some thousands of spins): 84 s on 16 vCPUs (AMD EPYC).", "Together these used 4.4 vCPU-hours."]}}